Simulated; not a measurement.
{"material": "LaScO₃/Sr₀.₅Ca₀.₅ZrO₃ on LaScO₃(001)", "family": "junctions of perovskite oxides", "design": {"substrate": "LaScO3", "face": "001", "first": "LaScO3", "second": "Sr0.5Ca0.5ZrO3"}, "junction": "LaScO₃/Sr₀.₅Ca₀.₅ZrO₃ on LaScO₃(001)", "structure": "perovskite", "substrate": "LaScO₃", "face": "(001)", "method": {"program": "dft", "version": "0.2.0 for most permittivities and relaxations of superlattices", "settings": "PAW at 520 eV. Each layer is relaxed in r²SCAN as a strained bulk crystal. Its band edges are those of a dielectric-dependent hybrid, which is PBE0 with its share of exact exchange set once to the inverse of the layer's electronic permittivity in r²SCAN. r²SCAN adds the shifts from a finer k-mesh and from spin–orbit coupling. The potentials at the atoms of an r²SCAN superlattice line up the two layers, whose middles are held while the interfaces relax, and the barriers are the mean of its two interfaces'."}, "check_against_measurements": {"summary": "The barrier for holes was compared with five measured junctions (Schafranek et al., 2011; Treske et al., 2015; Baniecki et al., 2017; Kim et al., 2019; Hoffmann et al., 2026), which are too few for a verdict. Two of the five are photoemission values that their authors think 0.3 and 0.4 eV too small, and two more junctions were left out since laboratories disagree. Its mean error was 0.58 eV in a value, more than the measured values' mean size of 0.34 eV, and 0.43 eV in a change between two junctions, which beats predicting no change (0.73 eV) only through one of the five. Two barriers calculated as 1.1 eV were measured as 0.16 and 0.30 eV, and one calculated as −0.54 eV as 0.15 eV. HSE06, which hadn't been chosen beforehand, did better on the same five, with 0.37 eV in a value and 0.16 eV in a change. The barrier for electrons did worse than predicting no change, with a mean error of 1.2 eV on six junctions, whose values were derived from valence offsets and gaps, or from tunnelling fits that their authors call underestimates (Kim et al., 2017 and 2019; Cho et al., 2021). Alloys and the gaps are unchecked.", "properties": {"barrier for holes": {"bar": "missed, with too few cases, an error in a change of 0.43 eV, against a bar of 0.35 and 0.73 for predicting no change, and an error in a value of 0.58 eV, against a bar of 0.17", "least_change_taken_as_resolved": "0.75 eV"}}, "failed": {"barrier for electrons": "an error in a change of 0.83 eV, against a bar of 0.13 and 0.27 for predicting no change"}}, "warnings": "An alloy is one small ordered cell, the interfaces are undoped, and the atoms don't vibrate. Whether a layer could be grown, or would relax its strain, separate or take another structure, is untested. Each bulk layer keeps a centre of inversion, so a ferroelectric is calculated unpolarised. The superlattice's free planes can polarise. In five junctions with a titanate, barring their moves in the plane changed the r²SCAN line-up by up to 0.05 eV. Relaxed in the DFT code's r²SCAN, eleven alloys' lattice constants lay from 0.1% below to 0.8% above the interpolated ones, so an alloy's strains can be out by that much. Two B cations in equal amounts are in rock-salt order, whose gap may be far from a random alloy's. The layers share an AO plane at one interface and a BO₂ plane at the other, and the barriers are the mean of the two. Those planes leave no charge even where the cations' valences differ, so any electron gas is left out.", "definitions": "The barrier for electrons is the second layer's conduction edge less the first's, and that for holes is the first's valence edge less the second's. Of the four methods, the last is the result, and the only one that the check against measurements speaks of. The substrate only sets the lattice in the plane. Strain is positive under tension, against a lattice that in an alloy is interpolated linearly between calculated ones.", "barriers_from_the_first_layer_into_the_second_eV": {"r²SCAN": {"electrons": -0.494, "holes": 0.422}, "HSE06": {"electrons": -0.829, "holes": 0.464}, "dielectric-dependent hybrid": {"electrons": -0.725, "holes": 0.578}, "that hybrid with spin–orbit coupling": {"electrons": -0.735, "holes": 0.572}}, "calculated_alignment": "staggered (type II)", "layers": [{"material": "LaScO₃", "is_an_ordered_model_of_an_alloy": false, "strains_along_the_cell_vectors_in_the_plane_percent": [0.0, 0.0], "principal_strains_in_the_plane_percent": [0.0, 0.0], "strain_along_the_growth_percent": -0.12, "mean_bonds_A": {"Sc–O": 2.104}, "mean_B_O_B_angles_degrees": {"in the plane": 149.3, "across the plane": 147.5}, "electronic_permittivity_r2scan": 4.64, "share_of_exact_exchange": 0.216, "orbitals_of_the_edges_r2scan": {"valence": {"O 2p": 0.96, "La 5p": 0.011, "La 5d": 0.019, "La 4f": 0.006}, "conduction": {"O 2p": 0.022, "Sc 3d": 0.63, "La 5d": 0.099, "La 4f": 0.249}}, "gap_eV": {"r²SCAN": 4.437, "HSE06": 5.776, "dielectric-dependent hybrid": 6.172, "that hybrid with spin–orbit coupling": 6.168}, "structure_before_relaxing_A": {"symbols": ["O", "O", "O", "O", "O", "O", "O", "O", "O", "O", "O", "O", "Sc", "Sc", "Sc", "Sc", "La", "La", "La", "La"], "cell": [[5.733, 0.0, 0.0], [0.0, 5.733, 0.0], [0.0, 0.0, 8.107]], "positions": [[1.289925, 1.576575, -0.202692], [4.156425, 1.289925, 0.202692], [1.576575, 4.443075, -0.202692], [4.443075, 4.156425, 0.202692], [0.286626, 0.0, 2.02675], [2.579874, 2.8665, 2.02675], [1.289925, 1.576575, 4.256192], [4.156425, 1.289925, 3.850808], [1.576575, 4.443075, 4.256192], [4.443075, 4.156425, 3.850808], [-0.286626, 0.0, 6.08025], [3.153126, 2.8665, 6.08025], [0.0, 0.0, 0.0], [2.8665, 2.8665, 0.0], [0.0, 0.0, 4.0535], [2.8665, 2.8665, 4.0535], [2.8665, 0.0, 2.02675], [0.0, 2.8665, 2.02675], [2.8665, 0.0, 6.08025], [0.0, 2.8665, 6.08025]]}, "structure_after_relaxing_A": {"symbols": ["O", "O", "O", "O", "O", "O", "O", "O", "O", "O", "O", "O", "Sc", "Sc", "Sc", "Sc", "La", "La", "La", "La"], "cell": [[5.733, 0.0, 0.0], [0.0, 5.733, 0.0], [0.0, 0.0, 8.097501]], "positions": [[1.182107, 1.69116, 7.6738], [4.048607, 1.17534, 0.423701], [1.684393, 4.55766, 7.6738], [4.550893, 4.04184, 0.423701], [0.56364, 0.175148, 2.024375], [2.30286, 3.041648, 2.024375], [1.182107, 1.69116, 4.472452], [4.048607, 1.17534, 3.625049], [1.684393, 4.55766, 4.472452], [4.550893, 4.04184, 3.625049], [5.16936, -0.175148, 6.073126], [3.43014, 2.691352, 6.073126], [0.0, 0.0, -0.0], [2.8665, 2.8665, -0.0], [0.0, 0.0, 4.048751], [2.8665, 2.8665, 4.048751], [2.921745, -0.229547, 2.024375], [-0.055245, 2.636953, 2.024375], [2.811255, 0.229547, 6.073126], [0.055245, 3.096047, 6.073126]]}}, {"material": "Sr₀.₅Ca₀.₅ZrO₃", "is_an_ordered_model_of_an_alloy": true, "strains_along_the_cell_vectors_in_the_plane_percent": [-0.16, -0.16], "principal_strains_in_the_plane_percent": [-0.16, -0.16], "strain_along_the_growth_percent": 0.3, "mean_bonds_A": {"Zr–O": 2.1}, "mean_B_O_B_angles_degrees": {"in the plane": 150.3, "across the plane": 150.6}, "electronic_permittivity_r2scan": 4.26, "share_of_exact_exchange": 0.235, "orbitals_of_the_edges_r2scan": {"valence": {"O 2p": 0.987, "Zr 4p": 0.01}, "conduction": {"O 2p": 0.031, "Zr 4d": 0.968}}, "gap_eV": {"r²SCAN": 4.365, "HSE06": 5.41, "dielectric-dependent hybrid": 6.025, "that hybrid with spin–orbit coupling": 6.005}, "structure_before_relaxing_A": {"symbols": ["O", "O", "O", "O", "O", "O", "O", "O", "O", "O", "O", "O", "Zr", "Zr", "Zr", "Zr", "Sr", "Ca", "Sr", "Ca"], "cell": [[5.733, 0.0, 0.0], [0.0, 5.733, 0.0], [0.0, 0.0, 8.127646]], "positions": [[1.289925, 1.576575, -0.203202], [4.156425, 1.289925, 0.203202], [1.576575, 4.443075, -0.203202], [4.443075, 4.156425, 0.203202], [0.286635, 0.0, 2.031911], [2.579865, 2.8665, 2.031911], [1.289925, 1.576575, 4.267024], [4.156425, 1.289925, 3.860621], [1.576575, 4.443075, 4.267024], [4.443075, 4.156425, 3.860621], [-0.286635, 0.0, 6.095734], [3.153135, 2.8665, 6.095734], [0.0, 0.0, 0.0], [2.8665, 2.8665, 0.0], [0.0, 0.0, 4.063823], [2.8665, 2.8665, 4.063823], [2.8665, 0.0, 2.031911], [0.0, 2.8665, 2.031911], [2.8665, 0.0, 6.095734], [0.0, 2.8665, 6.095734]]}, "structure_after_relaxing_A": {"symbols": ["O", "O", "O", "O", "O", "O", "O", "O", "O", "O", "O", "O", "Zr", "Zr", "Zr", "Zr", "Sr", "Ca", "Sr", "Ca"], "cell": [[5.733, 0.0, 0.0], [0.0, 5.733, 0.0], [0.0, 0.0, 8.144209]], "positions": [[1.153556, 1.714207, 7.698984], [4.028951, 1.163778, 0.288092], [1.704049, 4.569222, 7.856117], [4.579444, 4.018793, 0.445224], [0.438654, 0.276686, 2.036052], [2.317194, 2.914894, 2.036052], [1.153556, 1.714207, 4.517329], [4.028951, 1.163778, 3.784013], [1.704049, 4.569222, 4.360196], [4.579444, 4.018793, 3.62688], [5.294346, -0.276686, 6.108157], [3.415806, 2.818106, 6.108157], [0.0, -0.0, -0.0], [2.8665, 2.8665, -0.0], [0.0, -0.0, 4.072104], [2.8665, 2.8665, 4.072104], [2.901515, -0.205936, 2.036052], [-0.029275, 2.653418, 2.036052], [2.831485, 0.205936, 6.108157], [0.029275, 3.079582, 6.108157]]}}], "superlattice": {"thicknesses_A": {"LaScO₃": 22.3, "Sr₀.₅Ca₀.₅ZrO₃": 26.5}, "atoms_held": [1, 3, 6, 8, 11, 14, 17, 20, 23, 26, 29, 31, 34, 36, 39, 42, 45, 48, 51, 53, 56, 59, 63, 66, 70, 73, 76, 79, 82, 85, 89, 92, 95, 98, 102, 105, 108, 111, 115, 118], "structure_before_relaxing_A": {"symbols": ["O", "O", "O", "O", "O", "O", "O", "O", "O", "O", "O", "O", "O", "O", "O", "O", "O", "O", "O", "O", "O", "O", "O", "O", "O", "O", "O", "O", "O", "O", "O", "O", "O", "Sc", "Sc", "Sc", "Sc", "Sc", "Sc", "Sc", "Sc", "Sc", "Sc", "Sc", "La", "La", "La", "La", "La", "La", "La", "La", "La", "La", "La", "O", "O", "O", "O", "O", "O", "O", "O", "O", "O", "O", "O", "O", "O", "O", "O", "O", "O", "O", "O", "O", "O", "O", "O", "O", "O", "O", "O", "O", "O", "O", "O", "O", "O", "O", "O", "O", "O", "O", "Zr", "Zr", "Zr", "Zr", "Zr", "Zr", "Zr", "Zr", "Zr", "Zr", "Zr", "Zr", "Zr", "Sr", "Sr", "Sr", "Ca", "Ca", "Ca", "Sr", "Sr", "Sr", "Sr", "Ca", "Ca", "Ca"], "cell": [[5.733, 0.0, 0.0], [0.0, 5.733, 0.0], [0.0, 0.0, 48.736807]], "positions": [[1.182107, 1.69116, 48.313106], [1.182107, 1.69116, 7.6738], [1.182107, 1.69116, 15.771301], [4.048607, 1.17534, 8.521202], [4.048607, 1.17534, 16.618703], [1.684393, 4.55766, 48.313106], [1.684393, 4.55766, 7.6738], [1.684393, 4.55766, 15.771301], [4.550893, 4.04184, 8.521202], [4.550893, 4.04184, 16.618703], [0.56364, 0.175148, 2.024375], [0.56364, 0.175148, 10.121876], [0.56364, 0.175148, 18.219377], [2.30286, 3.041648, 2.024375], [2.30286, 3.041648, 10.121876], [2.30286, 3.041648, 18.219377], [1.182107, 1.69116, 4.472452], [1.182107, 1.69116, 12.569953], [1.182107, 1.69116, 20.667454], [4.048607, 1.17534, 3.625049], [4.048607, 1.17534, 11.72255], [4.048607, 1.17534, 19.820051], [1.684393, 4.55766, 4.472452], [1.684393, 4.55766, 12.569953], [1.684393, 4.55766, 20.667454], [4.550893, 4.04184, 3.625049], [4.550893, 4.04184, 11.72255], [4.550893, 4.04184, 19.820051], [5.16936, 5.557852, 6.073126], [5.16936, 5.557852, 14.170627], [3.43014, 2.691352, 6.073126], [3.43014, 2.691352, 14.170627], [3.43014, 2.691352, 22.268128], [-0.0, -0.0, -0.0], [-0.0, -0.0, 8.097501], [-0.0, -0.0, 16.195002], [2.8665, 2.8665, 8.097501], [2.8665, 2.8665, 16.195002], [-0.0, -0.0, 4.048751], [-0.0, -0.0, 12.146252], [-0.0, -0.0, 20.243753], [2.8665, 2.8665, 4.048751], [2.8665, 2.8665, 12.146252], [2.8665, 2.8665, 20.243753], [2.921745, 5.503453, 2.024375], [2.921745, 5.503453, 10.121876], [2.921745, 5.503453, 18.219377], [5.677755, 2.636953, 2.024375], [5.677755, 2.636953, 10.121876], [5.677755, 2.636953, 18.219377], [2.811255, 0.229547, 6.073126], [2.811255, 0.229547, 14.170627], [0.055245, 3.096047, 6.073126], [0.055245, 3.096047, 14.170627], [0.055245, 3.096047, 22.268128], [1.153556, 1.714207, 23.858955], [1.153556, 1.714207, 32.003164], [1.153556, 1.714207, 40.147373], [4.028951, 1.163778, 24.592272], [4.028951, 1.163778, 32.736481], [4.028951, 1.163778, 40.88069], [4.028951, 1.163778, 0.288092], [1.704049, 4.569222, 24.016088], [1.704049, 4.569222, 32.160297], [1.704049, 4.569222, 40.304506], [4.579444, 4.018793, 24.749404], [4.579444, 4.018793, 32.893613], [4.579444, 4.018793, 41.037822], [4.579444, 4.018793, 0.445224], [0.438654, 0.276686, 26.340232], [0.438654, 0.276686, 34.484441], [0.438654, 0.276686, 42.62865], [2.317194, 2.914894, 26.340232], [2.317194, 2.914894, 34.484441], [2.317194, 2.914894, 42.62865], [1.153556, 1.714207, 28.821509], [1.153556, 1.714207, 36.965718], [1.153556, 1.714207, 45.109927], [4.028951, 1.163778, 28.088193], [4.028951, 1.163778, 36.232402], [4.028951, 1.163778, 44.376611], [1.704049, 4.569222, 28.664376], [1.704049, 4.569222, 36.808585], [1.704049, 4.569222, 44.952794], [4.579444, 4.018793, 27.93106], [4.579444, 4.018793, 36.075269], [4.579444, 4.018793, 44.219478], [5.294346, 5.456314, 22.268128], [5.294346, 5.456314, 30.412337], [5.294346, 5.456314, 38.556546], [5.294346, 5.456314, 46.700755], [3.415806, 2.818106, 30.412337], [3.415806, 2.818106, 38.556546], [3.415806, 2.818106, 46.700755], [-0.0, -0.0, 24.30418], [-0.0, -0.0, 32.448389], [-0.0, -0.0, 40.592598], [2.8665, 2.8665, 24.30418], [2.8665, 2.8665, 32.448389], [2.8665, 2.8665, 40.592598], [2.8665, 2.8665, 0.0], [-0.0, -0.0, 28.376284], [-0.0, -0.0, 36.520493], [-0.0, -0.0, 44.664702], [2.8665, 2.8665, 28.376284], [2.8665, 2.8665, 36.520493], [2.8665, 2.8665, 44.664702], [2.901515, 5.527064, 26.340232], [2.901515, 5.527064, 34.484441], [2.901515, 5.527064, 42.62865], [5.703725, 2.653418, 26.340232], [5.703725, 2.653418, 34.484441], [5.703725, 2.653418, 42.62865], [2.831485, 0.205936, 22.268128], [2.831485, 0.205936, 30.412337], [2.831485, 0.205936, 38.556546], [2.831485, 0.205936, 46.700755], [0.029275, 3.079582, 30.412337], [0.029275, 3.079582, 38.556546], [0.029275, 3.079582, 46.700755]]}, "structure_after_relaxing_A": {"symbols": ["O", "O", "O", "O", "O", "O", "O", "O", "O", "O", "O", "O", "O", "O", "O", "O", "O", "O", "O", "O", "O", "O", "O", "O", "O", "O", "O", "O", "O", "O", "O", "O", "O", "Sc", "Sc", "Sc", "Sc", "Sc", "Sc", "Sc", "Sc", "Sc", "Sc", "Sc", "La", "La", "La", "La", "La", "La", "La", "La", "La", "La", "La", "O", "O", "O", "O", "O", "O", "O", "O", "O", "O", "O", "O", "O", "O", "O", "O", "O", "O", "O", "O", "O", "O", "O", "O", "O", "O", "O", "O", "O", "O", "O", "O", "O", "O", "O", "O", "O", "O", "O", "Zr", "Zr", "Zr", "Zr", "Zr", "Zr", "Zr", "Zr", "Zr", "Zr", "Zr", "Zr", "Zr", "Sr", "Sr", "Sr", "Ca", "Ca", "Ca", "Sr", "Sr", "Sr", "Sr", "Ca", "Ca", "Ca"], "cell": [[5.733, 0.0, 0.0], [0.0, 5.733, 0.0], [0.0, 0.0, 48.736807]], "positions": [[1.116025, 1.776165, 48.338466], [1.182107, 1.69116, 7.6738], [1.1794, 1.691904, 15.766264], [4.048607, 1.17534, 8.521202], [4.043784, 1.169805, 16.612152], [1.715866, 4.597359, 48.462156], [1.684393, 4.55766, 7.6738], [1.685192, 4.558669, 15.769523], [4.550893, 4.04184, 8.521202], [4.551775, 4.040864, 16.617751], [0.546116, 0.199415, 2.02218], [0.56364, 0.175148, 10.121876], [0.556804, 0.174022, 18.208861], [2.316818, 2.997554, 2.021401], [2.30286, 3.041648, 10.121876], [2.312423, 3.028312, 18.204062], [1.185595, 1.692238, 4.479536], [1.182107, 1.69116, 12.569953], [1.148544, 1.699833, 20.610029], [4.050698, 1.184287, 3.635578], [4.048607, 1.17534, 11.72255], [4.05315, 1.187276, 19.816295], [1.688869, 4.563102, 4.452491], [1.684393, 4.55766, 12.569953], [1.605611, 4.484465, 20.599478], [4.547266, 4.045266, 3.630311], [4.550893, 4.04184, 11.72255], [4.524343, 4.047376, 19.839877], [5.170215, 5.556832, 6.073002], [5.16936, 5.557852, 14.170627], [3.428961, 2.694508, 6.075553], [3.43014, 2.691352, 14.170627], [3.400223, 2.773906, 22.297336], [0.007614, 0.003058, -0.044371], [0.0, 0.0, 8.097501], [-0.003063, 0.00117, 16.191113], [2.8665, 2.8665, 8.097501], [2.86757, 2.865252, 16.191255], [-0.00354, 0.004425, 4.044055], [0.0, 0.0, 12.146252], [0.003992, -0.00392, 20.223678], [2.870589, 2.868024, 4.061075], [2.8665, 2.8665, 12.146252], [2.843354, 2.857257, 20.223118], [2.904054, 5.518163, 2.03888], [2.921745, 5.503453, 10.121876], [2.916541, 5.504665, 18.217824], [5.668189, 2.637935, 2.01815], [5.677755, 2.636953, 10.121876], [5.67886, 2.64236, 18.22296], [2.811128, 0.228681, 6.074763], [2.811255, 0.229547, 14.170627], [0.054331, 3.096238, 6.0743], [0.055245, 3.096047, 14.170627], [0.050405, 3.090699, 22.160149], [1.174694, 1.703425, 23.88155], [1.153556, 1.714207, 32.003164], [1.154659, 1.710967, 40.144509], [4.063107, 1.197177, 24.676331], [4.028951, 1.163778, 32.736481], [4.029717, 1.163306, 40.881699], [4.039808, 1.214061, 0.429824], [1.676751, 4.540507, 23.96383], [1.704049, 4.569222, 32.160297], [1.702856, 4.564586, 40.297299], [4.586974, 4.019341, 24.742903], [4.579444, 4.018793, 32.893613], [4.576977, 4.015787, 41.037349], [4.495427, 4.090616, 0.475489], [0.463225, 0.268438, 26.356472], [0.438654, 0.276686, 34.484441], [0.443244, 0.27046, 42.625985], [2.300409, 2.941961, 26.351497], [2.317194, 2.914894, 34.484441], [2.312526, 2.914614, 42.625776], [1.153031, 1.716996, 28.826725], [1.153556, 1.714207, 36.965718], [1.163101, 1.710179, 45.111077], [4.037423, 1.174825, 28.081635], [4.028951, 1.163778, 36.232402], [4.034095, 1.163219, 44.356236], [1.704254, 4.571359, 28.685055], [1.704049, 4.569222, 36.808585], [1.710393, 4.559405, 44.963598], [4.573642, 4.025911, 27.931894], [4.579444, 4.018793, 36.075269], [4.583365, 4.008644, 44.220863], [5.266989, 5.550032, 22.304672], [5.28989, 5.455365, 30.415239], [5.294346, 5.456314, 38.556546], [5.284664, 5.459154, 46.684774], [3.419385, 2.814759, 30.414111], [3.415806, 2.818106, 38.556546], [3.436039, 2.782757, 46.695749], [-0.006738, 0.008838, 24.316537], [0.0, 0.0, 32.448389], [0.001419, -0.002959, 40.599442], [2.880352, 2.864961, 24.322038], [2.8665, 2.8665, 32.448389], [2.865607, 2.864674, 40.588478], [2.831444, 2.878742, -0.060716], [0.002677, -0.002204, 28.383139], [0.0, 0.0, 36.520493], [-0.002388, -0.002242, 44.684884], [2.861986, 2.868829, 28.384157], [2.8665, 2.8665, 36.520493], [2.867436, 2.85816, 44.645362], [2.901741, 5.528356, 26.361236], [2.901515, 5.527064, 34.484441], [2.901469, 5.522862, 42.628182], [5.691524, 2.638757, 26.365108], [5.703725, 2.653418, 34.484441], [5.697562, 2.641829, 42.627328], [2.812538, 0.19742, 22.171587], [2.833111, 0.209525, 30.42251], [2.831485, 0.205936, 38.556546], [2.834229, 0.194756, 46.703638], [0.029998, 3.081264, 30.422433], [0.029275, 3.079582, 38.556546], [0.033471, 3.100482, 46.671886]]}}, "run_times": ["r²SCAN relaxation of a strained layer in the DFT code, 4 runs (20 atoms): 45 to 60 s each on 16 vCPUs (AMD EPYC, Intel Xeon).", "r²SCAN bands and permittivity of a strained layer in the DFT code, 2 runs (20 atoms): 61 to 130 s each on 16 vCPUs (AMD EPYC, Intel Xeon).", "r²SCAN, HSE06, dielectric-dependent hybrid and spin–orbit levels of a strained layer in the DFT code, 2 runs (20 atoms): 133 to 217 s each on 16 vCPUs (AMD EPYC, Intel Xeon).", "r²SCAN relaxation of the superlattice (120 atoms): 257 s on 16 vCPUs (Intel Xeon)."]}